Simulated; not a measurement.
{"formula": "BiSc6S4", "space_group": "Cmcm", "property": "optical response and colour of a metal", "method": {"name": "r²SCAN", "program": "dft", "known_error": "In our tests on 21 metals, its reflectance near 633 nm missed the measured one by 4 percentage points in the median, but by 19 to 28 in copper, TiN and AuAl₂, and in an earlier test by 38 in VN."}, "notes": ["The spectrum is that of independent particles, without local fields or spin–orbit coupling. The free electrons' damping isn't calculated, but taken as 0.1 eV. The transitions between bands are smeared by 0.1 eV, and their lifetimes, which would smooth peaks and dips, are left out.", "A reflectance is a flat surface's at normal incidence, and the colour is that of its mirror reflection in daylight. They and ε are means over polarisations. The film is free-standing and has that mean ε, and the sunlight is AM1.5G. The sphere is far smaller than the wavelength, and a value for a range is a mean over photon energy. The dip is the lowest clear local minimum from 390 to 750 nm, and its place is only rough.", "The lowest plasmon is taken as the first energy at which ε₁ rises through zero with an ε₂ under 2, or under 5 if that zero is sharp. The strongest peak of energy loss can lie far higher. Over 8 eV ε₁ often grazes zero, so the plasmon can be many eV wide, and another zero could have counted. Its energy hasn't been tested against measurement."], "structure": {"cell": {"a": 3.808, "b": 12.109, "c": 18.783}, "sites": [["Bi", "4c", 0, 0.1655, 0.25], ["Sc", "4a", 0, 0, 0], ["Sc", "4c", 0, 0.8523, 0.25], ["Sc", "8f", 0, 0.274, 0.0825], ["Sc", "8f", 0, 0.4644, 0.6578], ["S", "8f", 0, 0.0942, 0.6218], ["S", "8f", 0, 0.3625, 0.5414]], "relaxed_in": "r²SCAN", "starting_structure": "a calculated one from the Alexandria database"}, "values": {"unscreened_plasma_energy_of_free_electrons_eV": 2.5, "least_unscreened_plasma_energy_over_polarisations_eV": 1.91, "polarisation_of_plasmon_and_onset": "along a", "lowest_plasmon_eV": 18.42, "interband_onset_eV": null, "reflectance_percent": {"450 nm": 30, "550 nm": 50, "633 nm": 58, "650 nm": 60}, "permittivity_at_633_nm": {"ε1": -6.9, "ε2": 8.7}, "dip_in_reflectance": {"wavelength_nm": 410, "reflectance_percent": 22}, "interband_ε2": {"0.5 eV": 78, "0.75 eV": 50, "1 eV": 31, "1.25 eV": 26, "1.5 eV": 21, "2 eV": 8.2, "3 eV": 4.4, "5 eV": 6.5}, "plasmonic_quality_−ε1/ε2_at_633_nm": 0.8, "colour_CIELAB": {"L*": 76, "a*": 0, "b*": 22, "C*": 22}, "sunlight_absorbed_by_an_opaque_piece_percent": 43, "daylight_through_a_10_nm_film_percent": 50, "width_of_hyperbolic_range_eV": 0.0, "absorption_of_a_small_sphere_in_water_um2_per_um3": {"400 to 700 nm": 32, "700 to 1350 nm": 6.6}, "mean_interband_ε2_from_800_to_2500_nm": 38}, "ground_state": {"method": "r²SCAN", "program": "dft", "energy_above_hull_meV_per_atom": 17, "magnetic_order": "none"}, "notes_on_the_results": {"notes": ["The free electrons' plasma energy is 2.50 eV (3.1 along a, 1.9 along b and 2.4 along c). The plasmon is given for light polarised along a, where the crystal conducts best. That polarisation's ε₁ first rises through zero at 2.50 eV, but with an ε₂ of 6.5 that is too damped to count as a plasmon. The lowest zero that is sharp, or has little loss, is the plasmon at 18.42 eV.", "Up to 8 eV, the mean ε₂ of the transitions between bands has local peaks of 6.3 at 3.4 eV and 6.5 at 5.8 eV. For light polarised along a, the ε₂ of the transitions between bands is already over 1 at 0.3 eV, the lowest energy that is looked at, so no onset is given. A clear window, in which it stays under 1 just above the plasmon, is looked for only where the plasmon lies under 5 eV.", "At 633 nm, by axis, ε is −2.2 + 7.5i along a, −5.0 + 8.6i along b and −14 + 10i along c. Depending on the polarisation, it reflects 45% along a, 55% along b and 75% along c, a contrast of 30 points.", "Between 0.5 and 5 eV, a small sphere of it in water absorbs with its most prominent peak at 2.60 eV, where its cross-section for each volume is 48 μm² per μm³ and ε is −2.7 + 3.6i for the polarisation that absorbs most. The sphere's plasmon needs ε₁ near −3.5 and a small ε₂.", "From 6.92 eV to 7.97 eV, ε₁ is negative for one polarisation and positive for another, and that is the widest of several such stretches. But to count as hyperbolic it has to be larger in size than ε₂ in both, and no such range is 0.05 eV wide. Within that stretch it comes nearest at 7.61 eV, where ε is −0.53 + 5.6i along a, 0.40 + 5.1i along b and 0.54 + 5.7i along c."]}, "run_times": {"this_property": ["r²SCAN single point with independent-particle optics (22 atoms, 160 k-points, 184 empty bands): 52 min on 16 vCPUs (AMD EPYC)."]}}